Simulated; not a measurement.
{"material": "amorphous SiO₂/largely crystalline HfO₂ with an oxide layer of Mo", "family": "dipole layers between amorphous silica and largely crystalline hafnia", "design": {"dopant": "Mo", "codopant": null, "share": 50}, "added_cations_1e14_per_cm2": {"Mo": 7.26}, "method": "Learned potentials made this structure. NEP89 quenched the two films, and PET-MAD relaxed them, and then, with every mass set to 25 u, melted the middle of the stack at 5000 K, held it at 3200 K for 4.5 ps, cooled it to 1400 K in 9 ps and then to 100 K, and relaxed it. r²SCAN at 500 eV (PAW, Γ point, dipole correction) then relaxed it for up to 12 steps, towards 0.12 eV/Å. Atoms tagged 0 stayed where the potentials put them, and those tagged 2 moved as one body. The undoped stacks' and crystalline oxides' values were calculated beforehand in the DFT code, with the same PAW files. A threshold shift is the vacuum step of a blank, which is the same stack with a layer of HfO₂, less this stack's.", "check_against_measurements": "This method missed its check: for six elements, differences between mean shifts were 0.32 V off, where 0.25 was allowed and predicting no change gives 0.44. That supports a large change's direction, and not its size. The other quantities are unchecked. No measured shift was compared for Mo.", "limits": "There is no silicon channel, gate metal or fixed charge, and the layer was put at the interface by hand. The potentials have no explicit long-range electrostatics. PET-MAD's energies favour large dipoles more than r²SCAN's do, so it probably exaggerates differences between layers. The slab's free faces can set its gap. The melt's height is fixed by an assumed volume for each oxide, which the added thickness mostly repeats.", "note": "This is one small glass. Its step scatters from glass to glass by 0.6 to 1.2 V, depending on the layer, so only the mean of many is a prediction. A state's shares are as the DFT code divides it among the atoms, and another division would give other shares.", "zero_of_the_shifts": "The blank only adds HfO₂ to HfO₂, which should shift nothing, yet its vacuum step lies 0.26 ± 0.05 V from that of the stack with no layer, for an unknown cause. So the zero of these shifts is unsure by about that much, and those from the blank were mostly more negative than the measured ones. This layer's mean shift is negative from the blank and positive from the stack with no layer, so the calculation doesn't show which way it moves a threshold.", "threshold_shift_of_all_cells_V": {"mean": -0.252, "standard_error": 0.083, "cells": 124, "mean_from_the_stack_with_no_layer": 0.008}, "r2SCAN": {"vacuum_step_hafnia_less_silica_eV": -0.234, "slab_gap_eV": 1.539, "highest_filled_state_shares": {"O": 0.94, "Si": 0.0, "Hf": 0.06, "Mo": 0.0}, "lowest_empty_state_shares": {"O": 0.38, "Si": 0.01, "Hf": 0.02, "Mo": 0.59}, "threshold_shift_V": -1.184, "largest_force_left_eV_per_angstrom": 0.074, "dopants": {"Mo": {"effective_coordination_number": 4.27, "oxygen_bond_angstrom": 1.813, "share_of_its_oxygens_on_Si": 0.21, "share_of_its_oxygens_on_Hf": 0.5}}, "Si_O_Si_bridges": 41, "oxygens_on_one_Si": 14, "O_O_bonds": 0}, "structure_from_the_learned_potentials": {"cell_angstrom": [10.5, 10.5, 31.0], "elements": "O O O O O O Si O O O O O Si Si O O Si O O Si O O Si Si O O O Si O Si Si O O O O O Si O O O Si O O Si Si Si O Si Si Si Si Si O O Si Si O O O O O Si O O Si O O O O O O O Hf O Hf Hf O Hf Hf Hf O Hf O O O O O O O Hf Hf O Hf Hf O O O O Hf O O O Hf O O O O Hf O O O O O Hf O O O Hf Hf Hf O Hf O O O Hf Hf O O O O O O O O O O Hf Hf O O O Hf O Mo O O Mo O O O O O O O O Mo O O Mo O O O O O Mo O O Mo O Mo O O Mo O O", "tags": "11011101000011110100001111110101011001101010001011111001111110011000000121112121222212212121211121221121211211122111211112222122112212222121112211111111111111111111111111111111", "positions_angstrom": [[8.481, 5.121, 13.642], [0.561, 2.061, 13.949], [5.738, 10.232, 6.42], [2.682, 7.708, 19.687], [2.155, 6.704, 12.796], [3.256, 10.175, 10.849], [6.43, 6.566, 7.649], [2.537, 3.8, 14.166], [1.25, 0.537, 7.534], [0.655, 1.933, 5.413], [3.642, 8.702, 6.859], [6.142, 5.999, 9.17], [5.979, 1.082, 11.36], [5.192, 6.913, 10.13], [10.076, 1.298, 9.196], [4.073, 8.387, 12.705], [0.728, 7.141, 8.05], [4.855, 1.629, 10.329], [9.621, 7.134, 5.503], [8.644, 1.46, 8.388], [10.139, 5.967, 7.807], [3.02, 0.403, 5.741], [3.772, 6.78, 12.723], [9.573, 1.48, 13.621], [7.636, 8.682, 12.738], [9.214, 1.816, 12.072], [9.662, 6.399, 11.528], [5.131, 5.582, 21.027], [0.461, 9.756, 5.308], [7.446, 8.96, 11.119], [0.999, 1.764, 8.57], [4.495, 6.184, 11.394], [2.16, 6.698, 7.397], [0.737, 7.447, 9.655], [8.608, 4.179, 11.171], [4.944, 6.432, 6.934], [1.363, 0.512, 5.917], [7.886, 2.333, 9.54], [7.092, 0.009, 10.816], [7.773, 0.113, 8.162], [3.561, 0.86, 9.748], [8.379, 9.39, 5.991], [2.958, 0.166, 13.515], [7.14, 9.61, 7.048], [4.124, 10.233, 6.798], [3.674, 7.267, 7.569], [5.246, 0.239, 12.517], [10.28, 2.947, 6.398], [9.384, 5.025, 12.297], [10.203, 7.756, 10.871], [0.909, 3.647, 14.029], [8.167, 2.65, 11.125], [0.484, 8.535, 12.077], [0.056, 8.493, 7.454], [9.87, 8.713, 6.001], [3.854, 9.945, 12.351], [0.311, 4.332, 12.691], [8.864, 8.586, 10.417], [6.744, 2.39, 11.872], [6.802, 10.203, 14.85], [0.26, 4.413, 15.323], [9.252, 5.818, 6.451], [8.962, 2.128, 6.936], [6.154, 8.106, 10.661], [1.072, 7.765, 13.39], [9.746, 4.379, 5.807], [3.961, 7.389, 9.164], [6.796, 8.162, 7.712], [7.65, 5.815, 6.856], [4.055, 0.388, 8.292], [0.745, 3.134, 7.713], [2.242, 1.811, 9.603], [5.138, 6.698, 24.162], [7.915, 4.004, 19.155], [1.621, 5.748, 20.384], [8.652, 5.716, 20.303], [5.137, 2.814, 25.635], [6.911, 8.531, 21.538], [3.387, 4.11, 25.265], [9.222, 5.959, 15.267], [1.638, 2.814, 25.638], [6.889, 9.361, 25.263], [10.388, 0.331, 23.877], [6.888, 2.86, 23.681], [1.897, 0.669, 18.598], [5.14, 8.066, 25.633], [5.137, 0.006, 25.687], [8.237, 1.233, 18.437], [3.386, 2.859, 23.68], [10.38, 8.325, 21.597], [3.388, 9.36, 25.263], [8.87, 1.699, 21.953], [6.885, 4.11, 25.265], [10.408, 3.133, 21.571], [5.139, 9.514, 21.995], [10.371, 6.87, 20.209], [3.388, 0.332, 23.873], [4.902, 0.962, 18.461], [8.636, 6.696, 24.163], [10.391, 8.11, 23.677], [3.278, 10.207, 20.402], [9.002, 4.472, 21.693], [10.388, 9.358, 25.264], [1.658, 1.613, 21.955], [3.389, 5.582, 23.876], [4.511, 7.165, 17.736], [2.534, 3.759, 16.912], [1.637, 6.696, 24.161], [8.174, 7.768, 15.366], [6.968, 10.341, 20.37], [1.647, 4.256, 21.774], [8.638, 8.065, 25.634], [8.637, 0.007, 25.692], [5.114, 0.503, 20.409], [3.003, 2.417, 19.912], [9.054, 10.392, 16.275], [10.389, 2.858, 23.683], [3.395, 2.054, 17.989], [8.838, 0.537, 20.39], [3.531, 3.306, 21.66], [0.018, 9.835, 20.021], [5.139, 1.447, 24.162], [3.389, 8.109, 23.678], [1.637, 5.256, 25.688], [5.137, 5.256, 25.69], [3.393, 8.514, 21.608], [1.638, 1.446, 24.165], [8.639, 2.815, 25.638], [8.733, 9.491, 21.795], [5.233, 4.314, 21.976], [8.634, 5.256, 25.691], [6.886, 5.582, 23.875], [6.791, 5.996, 17.424], [6.891, 8.11, 23.677], [1.637, 8.064, 25.632], [6.89, 0.334, 23.875], [1.639, 0.005, 25.69], [0.518, 4.311, 17.535], [10.387, 4.11, 25.267], [1.561, 9.516, 21.799], [5.04, 6.956, 21.944], [5.4, 8.398, 19.775], [8.64, 1.447, 24.166], [10.385, 5.582, 23.877], [8.773, 1.543, 16.753], [7.342, 3.07, 16.723], [9.503, 5.511, 17.205], [6.434, 7.669, 18.469], [2.786, 0.978, 16.208], [4.866, 1.736, 21.903], [3.654, 5.261, 20.357], [1.631, 8.768, 14.531], [10.462, 6.976, 14.22], [10.294, 2.375, 17.129], [9.532, 10.336, 13.757], [2.253, 8.838, 17.08], [1.512, 0.523, 20.348], [1.734, 7.01, 22.023], [0.187, 4.371, 19.588], [2.872, 9.994, 15.25], [4.988, 4.361, 15.995], [4.368, 9.298, 15.486], [6.381, 5.808, 20.025], [2.721, 6.33, 16.068], [5.133, 3.595, 18.47], [3.474, 4.864, 15.407], [8.44, 6.999, 21.964], [7.912, 7.769, 19.54], [8.124, 9.292, 14.421], [0.059, 1.778, 20.031], [6.678, 4.208, 17.93], [8.628, 2.034, 14.824], [6.677, 8.908, 17.376], [2.796, 7.393, 17.883], [4.28, 5.903, 13.984], [1.676, 5.929, 18.246]]}, "structure_after_r2SCAN": {"cell_angstrom": [10.5, 10.5, 31.0], "elements": "O O O O O O Si O O O O O Si Si O O Si O O Si O O Si Si O O O Si O Si Si O O O O O Si O O O Si O O Si Si Si O Si Si Si Si Si O O Si Si O O O O O Si O O Si O O O O O O O Hf O Hf Hf O Hf Hf Hf O Hf O O O O O O O Hf Hf O Hf Hf O O O O Hf O O O Hf O O O O Hf O O O O O Hf O O O Hf Hf Hf O Hf O O O Hf Hf O O O O O O O O O O Hf Hf O O O Hf O Mo O O Mo O O O O O O O O Mo O O Mo O O O O O Mo O O Mo O Mo O O Mo O O", "tags": "11011101000011110100001111110101011001101010001011111001111110011000000121112121222212212121211121221121211211122111211112222122112212222121112211111111111111111111111111111111", "positions_angstrom": [[8.345, 5.302, 13.517], [0.505, 2.23, 13.834], [5.738, 10.232, 6.42], [2.476, 7.899, 19.543], [2.162, 6.866, 12.717], [3.29, 10.218, 10.821], [6.43, 6.566, 7.649], [2.425, 3.998, 14.028], [1.25, 0.537, 7.534], [0.655, 1.933, 5.413], [3.642, 8.702, 6.859], [6.142, 5.999, 9.17], [5.945, 1.209, 11.33], [5.219, 6.962, 10.118], [10.073, 1.296, 9.191], [4.132, 8.515, 12.716], [0.728, 7.141, 8.05], [4.829, 1.731, 10.281], [9.621, 7.134, 5.503], [8.644, 1.46, 8.388], [10.139, 5.967, 7.807], [3.02, 0.403, 5.741], [3.782, 6.922, 12.706], [9.524, 1.637, 13.5], [7.639, 8.819, 12.665], [9.188, 1.981, 11.95], [9.525, 6.574, 11.431], [4.902, 5.773, 20.861], [0.461, 9.756, 5.308], [7.44, 9.08, 11.054], [0.999, 1.764, 8.57], [4.541, 6.288, 11.416], [2.16, 6.698, 7.397], [0.732, 7.49, 9.639], [8.509, 4.336, 11.044], [4.944, 6.432, 6.934], [1.363, 0.512, 5.917], [7.875, 2.406, 9.461], [7.034, 0.122, 10.779], [7.773, 0.113, 8.162], [3.566, 0.904, 9.728], [8.379, 9.39, 5.991], [2.89, 0.273, 13.44], [7.14, 9.61, 7.048], [4.124, 10.233, 6.798], [3.674, 7.267, 7.569], [5.21, 0.409, 12.51], [10.28, 2.947, 6.398], [9.259, 5.193, 12.183], [10.162, 7.893, 10.797], [0.798, 3.825, 13.907], [8.116, 2.795, 11.031], [0.453, 8.657, 11.994], [0.056, 8.493, 7.454], [9.87, 8.713, 6.001], [3.856, 10.058, 12.343], [0.189, 4.502, 12.571], [8.86, 8.766, 10.319], [6.711, 2.531, 11.799], [6.708, 10.377, 14.701], [0.128, 4.565, 15.2], [9.252, 5.818, 6.451], [8.962, 2.128, 6.936], [6.182, 8.183, 10.576], [1.032, 7.882, 13.305], [9.746, 4.379, 5.807], [3.961, 7.389, 9.164], [6.796, 8.162, 7.712], [7.65, 5.815, 6.856], [4.055, 0.388, 8.292], [0.745, 3.134, 7.713], [2.237, 1.834, 9.591], [4.903, 6.894, 24.006], [7.706, 4.167, 18.999], [1.394, 5.914, 20.257], [8.419, 5.892, 20.15], [4.902, 3.01, 25.479], [6.695, 8.713, 21.399], [3.152, 4.306, 25.109], [9.099, 6.132, 15.136], [1.403, 3.011, 25.482], [6.654, 9.557, 25.107], [10.153, 0.527, 23.721], [6.652, 3.056, 23.525], [1.696, 0.815, 18.465], [4.905, 8.262, 25.477], [4.902, 0.202, 25.531], [8.064, 1.348, 18.272], [3.15, 3.055, 23.524], [10.147, 8.499, 21.439], [3.152, 9.557, 25.107], [8.645, 1.886, 21.793], [6.65, 4.306, 25.109], [10.178, 3.306, 21.412], [4.923, 9.687, 21.848], [10.144, 7.024, 20.06], [3.152, 0.528, 23.717], [4.692, 1.123, 18.34], [8.4, 6.892, 24.007], [10.156, 8.307, 23.521], [3.061, 10.397, 20.29], [8.79, 4.659, 21.535], [10.153, 9.554, 25.108], [1.437, 1.789, 21.786], [3.154, 5.779, 23.72], [4.32, 7.242, 17.65], [2.358, 3.919, 16.785], [1.402, 6.892, 24.005], [8.128, 7.959, 15.284], [6.754, 10.503, 20.227], [1.42, 4.443, 21.646], [8.403, 8.261, 25.478], [8.402, 0.203, 25.536], [4.902, 0.674, 20.284], [2.758, 2.659, 19.748], [8.918, 10.556, 16.098], [10.153, 3.054, 23.527], [3.193, 2.218, 17.875], [8.619, 0.7, 20.252], [3.307, 3.494, 21.511], [-0.219, 9.987, 19.86], [4.904, 1.643, 24.006], [3.154, 8.306, 23.522], [1.402, 5.452, 25.532], [4.902, 5.452, 25.534], [3.165, 8.706, 21.471], [1.402, 1.642, 24.009], [8.404, 3.012, 25.482], [8.512, 9.671, 21.667], [5.005, 4.503, 21.806], [8.399, 5.452, 25.535], [6.651, 5.778, 23.719], [6.602, 6.125, 17.271], [6.656, 8.307, 23.521], [1.402, 8.261, 25.476], [6.655, 0.53, 23.719], [1.403, 0.202, 25.534], [0.331, 4.458, 17.409], [10.151, 4.306, 25.111], [1.32, 9.711, 21.644], [4.811, 7.143, 21.779], [5.185, 8.589, 19.596], [8.404, 1.644, 24.01], [10.15, 5.779, 23.721], [8.591, 1.713, 16.604], [7.165, 3.168, 16.564], [9.322, 5.651, 17.068], [6.226, 7.826, 18.328], [2.637, 1.128, 16.097], [4.623, 1.924, 21.749], [3.425, 5.47, 20.189], [1.544, 8.896, 14.447], [10.41, 7.072, 14.095], [10.108, 2.526, 17.008], [9.489, 10.502, 13.624], [2.111, 8.987, 16.942], [1.274, 0.682, 20.204], [1.499, 7.202, 21.866], [-0.006, 4.51, 19.444], [2.771, 10.118, 15.189], [4.835, 4.418, 15.922], [4.282, 9.458, 15.43], [6.158, 6.002, 19.864], [2.562, 6.458, 15.954], [4.956, 3.751, 18.355], [3.347, 4.992, 15.321], [8.204, 7.179, 21.799], [7.724, 7.938, 19.358], [8.074, 9.494, 14.354], [-0.171, 1.939, 19.867], [6.483, 4.345, 17.757], [8.55, 2.209, 14.666], [6.45, 9.02, 17.182], [2.611, 7.526, 17.761], [4.245, 6.046, 13.98], [1.455, 6.098, 18.103]]}, "run_times": ["melt and quench of 2 cells with the learned potential PET-MAD, 64 runs (176 atoms): 2,245 to 7,920 s each on 4 vCPUs (AMD EPYC, Intel Xeon).", "r²SCAN relaxation, 128 runs (176 atoms): 134 to 1,519 s each on 16 vCPUs (AMD EPYC, Intel Xeon).", "HSE06 single point, 4 runs (176 atoms): 613 to 1,022 s each on 16 vCPUs (AMD EPYC, Intel Xeon)."]}